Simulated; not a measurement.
{"formula": "ScAl3N4", "space_group": "Cm", "property": "Raman spectrum", "method": {"name": "harmonic modes at Γ, from force constants, Born charges and Raman tensors by perturbation theory in r²SCAN, with Placzek's formula for a powder's areas at 532 nm and 300 K, off resonance", "program": "The DFT code, with our own scripts for the modes, their symmetries and their areas", "known_error": "In our tests on 40 insulators, half of 110 measured Raman lines were met within 1.4%, and nine in ten within 7%; the line of largest area was the one that is measured strongest in 8 of 10 crystals (whose spectra we took from memory), and no efficiency was set against a measured one."}, "notes": ["Strongest means of largest area. Widths aren't calculated, and a narrow line may stand taller.", "Only a few kinds of bond are examined in naming a mode's motion, so it may also stretch others.", "The remaining notes are on the crystal's structure and ground state.", "The gap in r²SCAN is typically 20 to 30% too narrow, by our tests."], "caution": "Some of these results are doubtful; see the notes after them.", "values": {"lines_allowed_by_symmetry": 21, "strongest_line_cm-1": 751, "strongest_line_percent_of_area": 15, "strongest_line_efficiency_1e-9_per_cm_per_sr": 41, "total_efficiency_1e-9_per_cm_per_sr": 280, "lines": [{"frequency_cm-1": 202, "symmetry": "A″", "area_percent_of_strongest": 2, "kinetic_energy_and_motion": "Sc 47%, Al 27%, N 26%"}, {"frequency_cm-1": 208, "symmetry": "A′", "area_percent_of_strongest": 10, "kinetic_energy_and_motion": "Sc 40%, Al 39%, N 21%"}, {"frequency_cm-1": 219, "symmetry": "A′", "area_percent_of_strongest": 11, "kinetic_energy_and_motion": "Al 44%, Sc 32%, N 25%"}, {"frequency_cm-1": 270, "symmetry": "A′", "area_percent_of_strongest": 11, "kinetic_energy_and_motion": "Al 71%, N 29%"}, {"frequency_cm-1": 272, "symmetry": "A″", "area_percent_of_strongest": 4, "kinetic_energy_and_motion": "Al 70%, N 25%"}, {"frequency_cm-1": 300, "symmetry": "A″", "area_percent_of_strongest": 7, "kinetic_energy_and_motion": "Al 76%, N 21%"}, {"frequency_cm-1": 482, "symmetry": "A′", "area_percent_of_strongest": 61, "kinetic_energy_and_motion": "Al 62%, Sc 21%, N 17%"}, {"frequency_cm-1": 498, "symmetry": "A′", "area_percent_of_strongest": 25, "kinetic_energy_and_motion": "Al 77%, N 18%"}, {"frequency_cm-1": 528, "symmetry": "A′", "area_percent_of_strongest": 9, "kinetic_energy_and_motion": "Al 52%, Sc 29%, N 19%"}, {"frequency_cm-1": 574, "symmetry": "A′", "area_percent_of_strongest": 22, "kinetic_energy_and_motion": "N 50%, Al 49%; stretches Al–N"}, {"frequency_cm-1": 575, "symmetry": "A″", "area_percent_of_strongest": 27, "kinetic_energy_and_motion": "N 78%, Al 22%; stretches Al–N"}, {"frequency_cm-1": 582, "symmetry": "A′", "area_percent_of_strongest": 32, "kinetic_energy_and_motion": "N 67%, Al 32%; stretches Al–N"}, {"frequency_cm-1": 602, "symmetry": "A″", "area_percent_of_strongest": 40, "kinetic_energy_and_motion": "N 70%, Al 28%; stretches Al–N"}, {"frequency_cm-1": 603, "symmetry": "A′", "area_percent_of_strongest": 37, "kinetic_energy_and_motion": "N 65%, Al 24%"}, {"frequency_cm-1": 633, "symmetry": "A′", "area_percent_of_strongest": 51, "kinetic_energy_and_motion": "N 68%, Al 27%; stretches Al–N"}, {"frequency_cm-1": 635, "symmetry": "A″", "area_percent_of_strongest": 90, "kinetic_energy_and_motion": "N 79%, Sc 17%"}, {"frequency_cm-1": 641, "symmetry": "A″", "area_percent_of_strongest": 43, "kinetic_energy_and_motion": "N 71%, Al 28%; stretches Al–N"}, {"frequency_cm-1": 643, "symmetry": "A′", "area_percent_of_strongest": 19, "kinetic_energy_and_motion": "N 78%, Al 18%; stretches Al–N"}, {"frequency_cm-1": 682, "symmetry": "A′", "area_percent_of_strongest": 31, "kinetic_energy_and_motion": "N 93%; stretches Al–N"}, {"frequency_cm-1": 705, "symmetry": "A′", "area_percent_of_strongest": 41, "kinetic_energy_and_motion": "N 94%; stretches Al–N"}, {"frequency_cm-1": 751, "symmetry": "A′", "area_percent_of_strongest": 100, "kinetic_energy_and_motion": "N 95%"}], "optical_modes_by_where_symmetry_allows_them": {"Raman and infrared": "14A′ + 7A″"}, "mean_electronic_permittivity": 4.81}, "structure": {"cell": {"a": 11.564, "b": 3.205, "c": 5.596, "beta": 118.94}, "sites": [["Sc", "2a", 0, 0, 0], ["Al", "2a", 0.2402, 0, 0.8994], ["Al", "2a", 0.4946, 0, 0.4882], ["Al", "2a", 0.7479, 0, 0.4151], ["N", "2a", 0.052, 0, 0.6956], ["N", "2a", 0.3007, 0, 0.2941], ["N", "2a", 0.5628, 0, 0.2479], ["N", "2a", 0.7946, 0, 0.7943]], "relaxed_in": "r²SCAN", "starting_structure": "an ordered model of a disordered alloy, made by putting other elements into a structure from the Materials Project or the Crystallography Open Database and relaxing it with the learned potential PET-OMat"}, "ground_state": {"method": "r²SCAN", "program": "dft", "energy_above_hull_meV_per_atom": 157, "magnetic_order": "none"}, "notes_on_the_results": {"notes": ["The line at 635 cm⁻¹ is 90% as strong as the strongest, so a small error could make them change places.", "In the vibration at 751 cm⁻¹, with the largest move of an atom taken as 0.1 Å, the first-order changes of length include 0.00 to +0.11 Å for Al–N (1.86 to 1.97 Å long, and changing most at 1.86) and −0.06 to −0.04 Å for Sc–N (2.01 to 2.08 Å long, and changing most at 2.01).", "Polar modes are given at their transverse frequencies, with only the Raman area that is scattered within about 15 cm⁻¹ of those. Their longitudinal and oblique waves scatter at other frequencies, up to 869 cm⁻¹, and are left out of the lines, the total and the shares.", "A separate calculation of its harmonic spectrum, by frozen waves, found no imaginary mode at its own wavevectors."]}, "run_times": {"this_property": ["r²SCAN DFPT Γ-point phonons, permittivity and Born charges with their ground state (8 atoms, 96 k-points, further k-points of its own for the field's response): 12 s on 16 vCPUs (AMD EPYC).", "r²SCAN DFPT Raman tensors and χ⁽²⁾ with their ground state (8 atoms, 75 k-points, 320-point k-mesh for the density and further k-points of its own for the field's response): 31 s on 16 vCPUs (AMD EPYC).", "Together these used 11 vCPU-minutes."]}}